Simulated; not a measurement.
{"formula": "As2P", "space_group": "Cm", "property": "effective masses", "method": {"name": "r²SCAN+rVV10 without spin–orbit coupling or phonons, as the bare bands' conductivity masses, averaged over each edge's carriers at 300 K", "program": "The DFT code and BoltzTraP2 26.3.1"}, "notes": ["A carrier's mass is the harmonic mean over directions.", "The distance to the next band is the least at one k-point, among the states within 0.1 eV of the edge.", "Coordinates of k are in the reciprocal axes of the conventional cell."], "caution": "Some of these results are doubtful; see the notes after them.", "structure": {"cell": {"a": 11.093, "b": 3.514, "c": 8.303, "beta": 121.57}, "sites": [["As", "2a", 0, 0, 0], ["As", "2a", 0.1767, 0, 0.646], ["As", "2a", 0.3685, 0, 0.5766], ["As", "2a", 0.7871, 0, 0.3364], ["P", "2a", 0.5405, 0, 0.2168], ["P", "2a", 0.7522, 0, 0.869]], "relaxed_in": "r²SCAN+rVV10", "starting_structure": "a calculated one from the Alexandria database"}, "values": {"electron_mass_mₑ": 0.34, "electron_masses_by_direction_mₑ": {"at 6° from the normal to the bc plane": 0.21, "along b": 0.37, "at 6° from c": 0.85}, "electron_mass_within_layers_mₑ": 0.34, "electron_density_of_states_mass_mₑ": 1.2, "effective_density_of_conduction_states_at_300_K_per_cm3": 3.2e+19, "conduction_bottom_at": "near k = (0.84, 0.39, −0.29)", "distance_to_the_next_conduction_band_eV": 0.62, "hole_mass_mₑ": 0.36, "hole_masses_by_direction_mₑ": {"at 4° from c": 0.19, "at 4° from the normal to the bc plane": 0.4, "along b": 1.7}, "hole_mass_within_layers_mₑ": 0.45, "hole_density_of_states_mass_mₑ": 0.51, "effective_density_of_valence_states_at_300_K_per_cm3": 9e+18, "valence_top_at": "zone-boundary point k = (1, 0, −0.5)", "distance_to_the_next_valence_band_eV": 0.7}, "ground_state": {"method": "r²SCAN+rVV10", "program": "dft", "energy_above_hull_meV_per_atom": 41, "magnetic_order": "none"}, "notes_on_the_results": {"notes": ["The gap of these bands, 0.36 eV, is well under HSE06's with spin–orbit coupling, 0.66, so a light band's mass is probably too light.", "The remaining notes are on the crystal's structure and ground state.", "In r²SCAN+rVV10, a gap as narrow as this crystal's is often half the real one, or less."], "on_the_method": {"known_error": "These bands' gap is far from HSE06's, which our tests don't cover, and a light band's mass can then be off by a factor of two or more."}}, "run_times": {"this_property": ["r²SCAN+rVV10 single point with band energies, 2 runs (6 atoms, 180 k-points): 10 s (bands at 1 k-point) and 17 s (bands at 111 k-points) on 4 vCPUs (AMD EPYC).", "r²SCAN+rVV10 single point with band energies, 4 runs (6 atoms, 180 k-points): from 9 s (bands at 250 k-points) to 10 s (bands at 320 k-points) on 16 vCPUs (AMD EPYC), summing to 38 s.", "BoltzTraP2, band interpolation and Boltzmann transport (6 atoms, 2 bands, 596 irreducible k-points): 7 s on 4 vCPUs (Intel Xeon).", "Together these used 12 vCPU-minutes."]}}